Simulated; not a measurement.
{"formula": "Au2PbBi", "space_group": "Amm2", "property": "plasma frequency and Fermi velocity", "method": {"name": "r²SCAN", "program": "The DFT code and BoltzTraP2 26.3.1", "known_error": "In our tests on 28 metals, its plasma frequencies missed the measured ones by 13% in the median and were mostly too high, most of all in the magnets Fe and FeSn, at 1.7 and 2.6 times the measured."}, "notes": ["BoltzTraP2 interpolated the bands from 342 irreducible k-points. The sums over the Fermi surface are at 300 K, without spin–orbit coupling. The plasma frequency is Drude's, unscreened. All electrons are taken to have one mean free path λ, which isn't calculated. Correlations that make electrons heavier are left out."], "structure": {"cell": {"a": 4.219, "b": 4.167, "c": 11.066}, "sites": [["Au", "2a", 0, 0, 0], ["Au", "2b", 0.5, 0, 0.1809], ["Pb", "2a", 0, 0, 0.735], ["Bi", "2b", 0.5, 0, 0.4455]], "relaxed_in": "r²SCAN", "starting_structure": "a calculated one, made by putting other elements into a structure from the Materials Project or the Crystallography Open Database and relaxing it with the learned potential PET-OMat"}, "values": {"plasma_frequency_eV": 7.08, "rms_fermi_velocity_1e5_m_per_s": 10.6, "resistivity_times_mean_free_path_1e-16_ohm_m2": 10.8, "lowest_plasma_frequency_eV": 6.19, "highest_plasma_frequency_eV": 7.83, "resistivity_times_mean_free_path_along_best_axis_1e-16_ohm_m2": 9.22, "resistivity_times_mean_free_path_along_worst_axis_1e-16_ohm_m2": 13.6}, "ground_state": {"method": "r²SCAN", "program": "dft", "energy_above_hull_meV_per_atom": 19, "magnetic_order": "none"}, "notes_on_the_results": {"notes": ["The plasma frequency is 7.83 eV along b, 7.12 along a and 6.19 along c, with a root mean square of 7.08. On their own k-mesh, these sums have 0.42 states per eV and atom at the Fermi level.", "The resistivity times λ is 9.22 × 10⁻¹⁶ Ω m² along b, 10.6 along a and 13.6 along c, with a harmonic mean of 10.8.", "The remaining notes are on the crystal's structure and ground state.", "The crystal lies 19 meV per atom above another structure of this formula, one from OQMD in space group P-6m2."]}, "run_times": {"this_property": ["r²SCAN single point with band energies, 3 runs (4 atoms, 480 k-points): from 11 s (bands at 150 k-points) to 18 s (bands at 320 k-points) on 4 vCPUs (AMD EPYC), summing to 41 s.", "BoltzTraP2, band interpolation and Boltzmann transport, 2 runs (4 atoms, 4 bands): 9 s (342 irreducible k-points) and 13 s (150 irreducible k-points) on 4 vCPUs (AMD EPYC).", "Together these used 4.2 vCPU-minutes."]}}